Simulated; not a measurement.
{"formula": "YIr2P", "space_group": "I4_1/amd", "property": "relaxed structure and formation energy", "method": {"name": "r²SCAN", "program": "our DFT code", "known_error": "On compounds other than oxides and halides in our tests, it missed measured formation enthalpies by 0.06 eV per atom and volumes by 1.6% on average. Its competing phases and elements may have used any of our builds. Put on one zero, their energies agreed within 0.13 meV per atom in nine of ten, but about one magnetic run in fifty ended in another state."}, "notes": ["A learned potential took the relaxation's first steps, and DFT finished it. No distortion of lower symmetry was looked for, except any that an order of spins or orbitals brings, so the crystal may be unstable against one.", "The values with spin–orbit coupling rest on a further run, with no atom moved. All the others leave it out. In our tests on six compounds, our DFT code and VASP differed by 0.01 eV per atom on average in the coupling's effect on the formation energy.", "The hull is built from a list of measured and predicted phases of these elements, in the same method. Most of those were relaxed by a learned potential and then loosely by DFT, which in a few left the potential's cell as it was.", "In our tests the cohesive energies of 22 transition metals missed by 0.4 eV per atom on average, and a compound carries its elements' errors in proportion.", "The states at the Fermi level are averaged over about 0.1 eV.", "A label such as Ir1 counts that element's sites, in the structure's order.", "The formation energy is relative to hcp Y (ferromagnetic in r²SCAN, unlike the real metal; the moments lower that metal by about 40 meV per Y atom), fcc Ir and black P (measured enthalpies usually start from red P or else from white P, which lies higher).", "Our list of phases has no other structure of this formula, so none was compared."], "structure": {"origin_choice": 2, "cell": {"a": 3.966, "c": 35.092}, "sites": [["Y", "8e", 0, 0.25, 0.0503], ["Ir", "4a", 0, 0.75, 0.125], ["Ir", "4b", 0, 0.25, 0.375], ["Ir", "8e", 0, 0.25, 0.2272], ["P", "8e", 0, 0.25, 0.1633]], "relaxed_in": "r²SCAN", "before_relaxation": {"source": "a calculated one, made by putting other elements into a structure from the Materials Project or the Crystallography Open Database and relaxing it with the learned potential PET-OMat", "space_group": "I4_1/amd", "origin_choice": 2, "cell": {"a": 3.986, "c": 35.289}, "sites": [["Y", "8e", 0, 0.25, 0.0504], ["Ir", "4a", 0, 0.75, 0.125], ["Ir", "4b", 0, 0.25, 0.375], ["Ir", "8e", 0, 0.25, 0.2276], ["P", "8e", 0, 0.25, 0.1636]]}}, "values": {"formation_energy_eV_per_atom": -1.098, "energy_above_hull_meV_per_atom": 0, "cohesive_energy_eV_per_atom": 6.54, "band_gap_eV": 0.0, "states_at_fermi_level_per_eV_per_atom": 0.43, "unenhanced_sommerfeld_coefficient_mJ_per_K2_per_mol_of_atoms": 1.02, "density_g_per_cm3": 12.14, "volume_Å3_per_atom": 17.25, "magnetic_order": "none", "formation_energy_with_spin_orbit_eV_per_atom": -1.079, "band_gap_with_spin_orbit_eV": 0.0, "states_at_fermi_level_with_spin_orbit_per_eV_per_atom": 0.4, "dimensions_of_bonding": 3, "is_polar": false, "nearest_neighbours_Å": {"Ir–P": 2.24, "Y–Ir": 2.97}, "neighbours": {"Y": "10 Ir (4 at 2.97, 2 at 3.24 and 4 at 3.29 Å) and 4 P at 3.08 Å", "Ir1": "4 P at 2.40 Å, 4 Ir at 2.80 Å and 4 Y at 3.29 Å [IrP₄ tetrahedron]", "Ir2": "4 P at 2.40 Å, 4 Ir at 2.80 Å and 4 Y at 3.29 Å [IrP₄ tetrahedron]", "Ir3": "1 P at 2.24 Å, 2 Ir at 2.55 Å and 6 Y (4 at 2.97 and 2 at 3.24 Å)", "P": "5 Ir (1 at 2.24 and 4 at 2.40 Å) and 4 Y at 3.08 Å"}, "shortest_distances_of_other_pairs_Å": {"Y–Y": 3.97}, "lowest_mixture_of_other_formulas": [{"formula": "Y2Ir4P3", "space_group": "I-4m2", "share_of_atoms": 0.75, "formation_energy_eV_per_atom": -1.162, "structure_is_from": "our own calculations"}, {"formula": "YIr2", "space_group": "Fd-3m", "share_of_atoms": 0.25, "formation_energy_eV_per_atom": -0.872, "structure_is_from": "the Materials Project"}], "energy_above_that_mixture_meV_per_atom": -9}, "notes_on_the_results": {"notes": ["Through its 4 P, Y shares edges with 4 Y and 4 Ir, and corners with 4 Y (Y–P–Y 131°) and 12 Ir. Through their 4 P, Ir1 and Ir2 each share edges with 4 Y and 4 Ir, and corners with 8 Y and 8 Ir (Ir–P–Ir 112 to 124°). Through its 1 P, Ir3 shares corners with 4 Y and 4 Ir (Ir–P–Ir 124°).", "The relaxed crystal is itself among the listed phases, one built by analogy with a form of CeIr₂Si.", "No lower state came from starting with parallel spins."]}, "run_times": {"relaxation_and_ground_state": ["The learned potential PET-MAD, first guess at the structure, which DFT may not use (16 atoms): 12 s on 4 vCPUs (AMD EPYC).", "Our DFT code, r²SCAN single point, 5 runs (16 atoms): from 15 s (121 k-points, light settings) to 31 s (324 k-points) on 4 vCPUs (AMD EPYC), summing to 1.9 min.", "Our DFT code, r²SCAN relaxation (16 atoms, 200 k-points, 6 steps): 14 s on 16 vCPUs (AMD EPYC).", "Our DFT code, r²SCAN single point with band energies (16 atoms, 200 k-points, bands at 103 k-points): 16 s on 16 vCPUs (AMD EPYC).", "Our DFT code, r²SCAN single point with density of states (16 atoms, 81 k-points, 648-point k-mesh for the density of states): 12 s on 16 vCPUs (AMD EPYC).", "Our DFT code, r²SCAN+SOC single point with density of states (16 atoms, 81 k-points, 648-point k-mesh for the density of states): 33 s on 16 vCPUs (AMD EPYC).", "Together these used 28 vCPU-minutes."]}}